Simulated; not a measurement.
{"formula": "Na2Ta4O11", "space_group": "R-3c", "property": "the band gap in LAK, TASK, mTASK or HLE17, semilocal stand-ins for a hybrid", "method": {"name": "a meta-GGA made for gaps, starting from the crystal as relaxed in r²SCAN", "program": "VASP 6.6.1", "settings": {"functional": "TASK"}, "run_in": "TASK", "in_general": "Each meta-GGA is self-consistent on the ground state's structure and magnetic order, without spin–orbit coupling. Against measured gaps, our mean signed errors for s–p semiconductors and for insulators over 4.5 eV were: TASK +0.1 and −0.5 eV, mTASK +0.4 and +0.5, LAK −0.2 and −2.4, HLE17 −0.3 and −1.7, and r²SCAN −0.6 and −2.5. All were low for oxides with empty d shells, and TASK averaged −0.7 in oxides and fluorides. VASP gives the levels, and our own scripts find the band edges. Any check in GPAW calls Libxc through a wrapper of our own for LAK and HLE17, and makes some of its PAW files afresh."}, "structure": {"cell": {"a": 6.212, "c": 36.685}, "sites": [["Na", "12c", 0, 0, 0.1655], ["Ta", "6b", 0, 0, 0], ["Ta", "18e", 0.3633, 0, 0.25], ["O", "12c", 0, 0, 0.0939], ["O", "18e", 0.752, 0, 0.25], ["O", "36f", 0.0319, 0.2775, 0.5307]], "relaxed_in": "r²SCAN", "starting_structure": "a measured one from the Crystallography Open Database"}, "values": {"band_gap_in_TASK_in_eV": 4.55, "excess_of_the_least_direct_gap_over_the_band_gap_in_TASK_in_eV": 0.15}, "notes_on_the_results": {"notes": ["Band gap in TASK, by VASP, on the structure that r²SCAN gave: 4.55 eV, indirect, from Γ to the zone-boundary point k = (0, 0.5, 1). The least direct gap is 4.70 eV, at the zone-boundary point k = (0, 0.5, 1). Here k is in the reciprocal axes of the conventional cell.", "Band gap in r²SCAN itself, by our DFT code in the ground state: 4.01 eV, indirect, from Γ to the zone-boundary point k = (0, 0.5, 1)."]}, "run_times": {"this_calculation": ["VASP, TASK ground state and band-edge search (34 atoms, 32 k-points): 19 min on 16 vCPUs (AMD EPYC)."]}}